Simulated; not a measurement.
{"material": "MoSiGeN₄ (N–Ge–N–Mo–N–Si–N from the bottom) on MoSiGeN₄ (N–Si–N–Mo–N–Ge–N from the bottom), antiparallel", "series": ["One layer on MoSiGeN₄ (N–Si–N–Mo–N–Ge–N from the bottom), antiparallel, on a common lattice: the upper layer changes", "MoSiGeN₄ (N–Ge–N–Mo–N–Si–N from the bottom) on one layer, antiparallel, on a common lattice: the lower layer changes", "Bilayers of one compound, of MoSi₂N₄'s type, with a centre of inversion: the compound changes"], "method": "Plane-wave PAW DFT in VASP, with static nuclei and a dipole correction, for a free-standing stack. It's relaxed in r²SCAN+rVV10 at 550 eV and 15×15 k-points, and again in each of rev-vdW-DF2, optB86b-vdW and LDA, on that method's own lattice. The lattice is the lone layer's. HSE06-D3(BJ) gives single points on the r²SCAN+rVV10 structures, at 450 eV and 6×6 k-points. Levels are generalised Kohn–Sham ones, on the mesh and the lines of symmetry, or for HSE06 on its mesh and at the main method's edges and valleys. Spin–orbit coupling is left out unless it's named, and starts with spin were tried in r²SCAN+rVV10. Each layer's type of structure is assumed, and it may never have been made in that form. The whole upper layer is shifted along the cell's long diagonal, and at each shift only its mean place in the plane is held. Each stacking keeps its symmetry, which in the hollows is threefold. Barriers and stresses are read from a Fourier series through those energies and slopes. Real bilayers switch by moving their walls, so the barrier gives no coercive field. The FFT grids are set by hand, so that compared runs share them, and VASP warns wherever one is under its accurate size.", "definitions": "In the eclipsed stacking the facing anions lie over each other, and the hollow ones are a third and two thirds of the cell's long diagonal from it. A stacking's letters are its planes' sites from the bottom, with capitals for the anions and a space between layers. Two layers are parallel if the sites run the same way from the first plane of each to its second. The binding energy is against the layers alone on the same lattice, per area of one interface, and a spacing is between the facing planes of atoms.", "known_errors": ["Against measurements, r²SCAN+rVV10's mean absolute error, as a share of their mean, is 16% for the steps of BN's and four dichalcogenides' parallel stacks of 2 to 6 layers (chiefly Wang et al., arXiv:2108.07659, and Cao et al., arXiv:2407.20303; 14 values, mostly too low; 18% in changes between like cases, with 13 of 16 the right way; mark met); 2.8% for a BN bilayer's steps up to 1.7 GPa (arXiv:2609.30491; 5 values, mostly too high; 13% in changes between like cases, with 10 of 10 the right way; mark met); 6% for the splittings at K between the layers of WSe₂ (2 values; 36% in changes between like cases, with 1 of 1 the right way; mark met); 7% for bilayers' shear modes (10 values, mostly too low; 29% in changes between like cases, with 4 of 4 the right way; mark met); 6% for their breathing modes (7 values, mostly too low; 48% in changes between like cases, with 5 of 5 the right way; mark met); 51% for a shear wall's width in WS₂ (Weston et al., arXiv:1911.12664, who don't define it; 1 value, too high; mark missed); 0.3% for hexagonal layers' lattice constants, against their bulk crystals' (11 values, mostly too high; 2.2% in changes between like cases, with 53 of 53 the right way; mark met); 1.6% for the distances between layers' middles, against their bulk crystals' (13 values, mostly too high; 3.4% in changes between like cases, with 67 of 67 the right way; mark met). The marks are our own, and were set beforehand.", "Barriers and binding energies weren't checked against measurements. In an early sample of these bilayers, the bridge's energy differs from the RPA's by 6% (40 cases, and 30% at worst) in r²SCAN+rVV10, and by 77% (40 cases, mostly above, and 124% at worst) in HSE06-D3(BJ). Neither the RPA nor HSE06-D3(BJ) has its own spacings, on which that energy depends steeply.", "The LDA has no long-range dispersion. Its binding energies in an early sample of bilayers differ from r²SCAN+rVV10's by 34% (144 cases, mostly below, and 50% at worst).", "In an early sample, Quantum ESPRESSO differs from VASP by 7% (47 cases, mostly below, and at worst −9.9 against +1.9 mV) in the step, and 11% (56 cases, mostly below, and 18% at worst) in the bridge's energy. Each such percentage is the sum of the differences' sizes over the sum of the values'. A later case can differ by more than the sample's worst.", "A Janus layer's own step differs between the codes through Quantum ESPRESSO's potentials, which were made for PBE. In one MoSSe layer its step is 11% under VASP's with PseudoDojo's and 5% over with SG15's, while harder potentials move VASP's by under 2%.", "Band edges and gaps weren't checked against measurements. These methods' gaps, HSE06's included, are usually under a free layer's quasiparticle gap."], "layers_from_the_bottom": [{"layer": "MoSiGeN₄ (N–Si–N–Mo–N–Ge–N from the bottom)", "structure": "of MoSi₂N₄'s type", "r²SCAN+rVV10": {"own_lattice_constant_A": 2.942, "strain_percent": 0.0, "size_of_its_own_step_V": 0.527}}, {"layer": "MoSiGeN₄ (N–Ge–N–Mo–N–Si–N from the bottom)", "structure": "of MoSi₂N₄'s type", "r²SCAN+rVV10": {"own_lattice_constant_A": 2.942, "strain_percent": 0.0, "size_of_its_own_step_V": 0.527}}], "symmetry": "The pair has a centre of inversion at every shift, so no stacking has a dipole, and it isn't a sliding ferroelectric.", "lattice_constant_A": {"r²SCAN+rVV10": 2.942, "rev-vdW-DF2": 2.955, "optB86b-vdW": 2.953, "LDA": 2.927}, "binding_energy_in_the_lower_hollow_meV_per_A2": {"r²SCAN+rVV10": 29.32, "LDA": 11.83}, "stackings": {"first hollow": {"sites": "AbBcBbA BaAcAaB", "spacing_A": {"r²SCAN+rVV10": 2.778, "rev-vdW-DF2": 2.827, "optB86b-vdW": 2.809, "LDA": 2.762}, "upward_force_left_on_the_upper_layer_eV_per_A_per_cell": {"HSE06-D3(BJ)": -0.051}, "shear_mode_of_rigid_layers_per_cm": {"r²SCAN+rVV10": 23.0, "rev-vdW-DF2": 20.3, "optB86b-vdW": 20.8, "LDA": 22.1}, "breathing_mode_of_rigid_layers_per_cm": {"r²SCAN+rVV10": 34.8, "rev-vdW-DF2": 30.9, "optB86b-vdW": 31.6, "LDA": 30.3}, "gap_eV": {"r²SCAN+rVV10": 1.35, "rev-vdW-DF2": 1.226, "rev-vdW-DF2 with spin–orbit coupling": 1.223, "optB86b-vdW": 1.231, "LDA": 1.209, "HSE06": 1.772}, "valence_and_conduction_edges_against_the_vacuum_above_eV": {"r²SCAN+rVV10": [-5.156, -3.806], "rev-vdW-DF2": [-5.287, -4.061], "rev-vdW-DF2 with spin–orbit coupling": [-5.288, -4.065], "optB86b-vdW": [-5.245, -4.015], "LDA": [-5.245, -4.037], "HSE06": [-5.536, -3.764]}, "their_places": {"r²SCAN+rVV10": ["Γ, with 50% and 50% on the layers from the bottom", "K, with 50% and 50% on the layers from the bottom"], "rev-vdW-DF2 with spin–orbit coupling": ["Γ, with 50% and 50% on the layers from the bottom", "K, with 50% and 50% on the layers from the bottom"], "HSE06": ["Γ, with 50% and 50% on the layers from the bottom", "K, with 50% and 50% on the layers from the bottom"]}}, "second hollow": {"sites": "AbBcBbA CbBaBbC", "energy_over_the_first_hollow_meV_per_cell": {"r²SCAN+rVV10": 37.37, "rev-vdW-DF2": 30.24, "optB86b-vdW": 30.74, "LDA": 36.06, "HSE06-D3(BJ)": 50.27}, "spacing_A": {"r²SCAN+rVV10": 2.943, "rev-vdW-DF2": 2.986, "optB86b-vdW": 2.964, "LDA": 3.009}, "upward_force_left_on_the_upper_layer_eV_per_A_per_cell": {"HSE06-D3(BJ)": -0.043}, "shear_mode_of_rigid_layers_per_cm": {"r²SCAN+rVV10": 11.9, "rev-vdW-DF2": 10.4, "optB86b-vdW": 11.0, "LDA": 8.6}, "breathing_mode_of_rigid_layers_per_cm": {"r²SCAN+rVV10": 29.7, "rev-vdW-DF2": 27.0, "optB86b-vdW": 27.9, "LDA": 22.4}, "gap_eV": {"r²SCAN+rVV10": 1.376, "rev-vdW-DF2": 1.252, "rev-vdW-DF2 with spin–orbit coupling": 1.248, "optB86b-vdW": 1.256, "LDA": 1.247, "HSE06": 1.795}, "valence_and_conduction_edges_against_the_vacuum_above_eV": {"r²SCAN+rVV10": [-5.182, -3.806], "rev-vdW-DF2": [-5.312, -4.06], "rev-vdW-DF2 with spin–orbit coupling": [-5.313, -4.065], "optB86b-vdW": [-5.271, -4.014], "LDA": [-5.284, -4.037], "HSE06": [-5.559, -3.764]}, "their_places": {"r²SCAN+rVV10": ["Γ, with 50% and 50% on the layers from the bottom", "K, with 50% and 50% on the layers from the bottom"], "rev-vdW-DF2 with spin–orbit coupling": ["Γ, with 50% and 50% on the layers from the bottom", "K, with 50% and 50% on the layers from the bottom"], "HSE06": ["Γ, with 50% and 50% on the layers from the bottom", "K, with 50% and 50% on the layers from the bottom"]}}, "bridge": {"sites": "midway between the hollows", "energy_over_the_first_hollow_meV_per_cell": {"r²SCAN+rVV10": 33.89, "LDA": 30.48, "HSE06-D3(BJ)": 44.29}, "spacing_A": {"r²SCAN+rVV10": 2.944, "LDA": 2.987}, "upward_force_left_on_the_upper_layer_eV_per_A_per_cell": {"HSE06-D3(BJ)": -0.048}}, "eclipsed": {"sites": "AbBcBbA AcCbCcA", "energy_over_the_first_hollow_meV_per_cell": {"r²SCAN+rVV10": 89.5, "rev-vdW-DF2": 69.97, "optB86b-vdW": 74.1, "LDA": 63.19, "HSE06-D3(BJ)": 116.02}, "spacing_A": {"r²SCAN+rVV10": 3.381, "rev-vdW-DF2": 3.397, "optB86b-vdW": 3.372, "LDA": 3.517}, "upward_force_left_on_the_upper_layer_eV_per_A_per_cell": {"HSE06-D3(BJ)": -0.058}}}, "sliding_between_the_hollows": {"methods_agree_on_the_lower_hollow": "yes", "barrier_from_the_lower_hollow_meV_per_cell": {"r²SCAN+rVV10": 39.62, "LDA": 36.75}, "barrier_from_the_lower_hollow_meV_per_A2": {"r²SCAN+rVV10": 5.285, "LDA": 4.952}, "barrier_from_the_higher_hollow_meV_per_cell": {"r²SCAN+rVV10": 2.25, "LDA": 0.68}, "largest_shear_stress_out_of_the_lower_hollow_MPa": {"r²SCAN+rVV10": 1137.0, "rev-vdW-DF2": 904.0, "optB86b-vdW": 939.0, "LDA": 1047.0}}, "r²SCAN+rVV10_along_the_long_diagonal": {"shift_from_the_eclipsed_stacking_A": [0.0, 0.849, 1.699, 2.123, 2.548, 2.973, 3.397, 4.247], "energy_meV_per_cell": [89.5, 57.39, 0.0, 14.44, 33.89, 39.59, 37.37, 65.41], "spacing_A": [3.381, 3.107, 2.778, 2.851, 2.944, 2.955, 2.943, 3.146]}, "r²SCAN+rVV10_structure_in_the_first_hollow": {"cell_A": [[2.548, -1.4711, 0.0], [2.548, 1.4711, 0.0], [0.0, 0.0, 32.0]], "fractional_positions": {"N": "0.0000 0.0000 0.2333; 0.3333 0.3333 0.3024; 0.3333 0.3333 0.3793; 0.0000 0.0000 0.4566; 0.3333 0.3333 0.5434; 0.0000 0.0000 0.6207; 0.0000 0.0000 0.6976; 0.3333 0.3333 0.7667", "Si": "0.3333 0.3333 0.2481; 0.0000 0.0000 0.7519", "Mo": "0.6667 0.6667 0.3409; 0.6667 0.6667 0.6591", "Ge": "0.3333 0.3333 0.4371; 0.0000 0.0000 0.5629"}}, "run_times": ["r²SCAN+rVV10 relaxation in VASP, 6 runs (7 to 14 atoms): 151 to 1,426 s each on 16 vCPUs (AMD EPYC, Intel Xeon).", "r²SCAN+rVV10 relaxation in VASP, 6 runs (14 atoms): 927 to 1,771 s each on 32 vCPUs (AMD EPYC).", "r²SCAN+rVV10 single point and bands in VASP, 2 runs (14 atoms): 199 to 403 s each on 32 vCPUs (AMD EPYC, Intel Xeon).", "r²SCAN+rVV10 single points in VASP, 2 runs (14 atoms): 976 to 1,459 s each on 16 vCPUs (AMD EPYC).", "rev-vdW-DF2 relaxation in VASP, 2 runs (7 atoms): 205 to 372 s each on 8 vCPUs (AMD EPYC).", "rev-vdW-DF2 relaxation in VASP, 8 runs (14 atoms): 360 to 766 s each on 16 vCPUs (AMD EPYC, Intel Xeon).", "rev-vdW-DF2 single point and bands in VASP, 2 runs (14 atoms): 151 to 200 s each on 32 vCPUs (AMD EPYC, Intel Xeon).", "rev-vdW-DF2 single point and bands with spin–orbit coupling in VASP, 2 runs (14 atoms): 850 to 899 s each on 32 vCPUs (AMD EPYC).", "rev-vdW-DF2 single points in VASP, 2 runs (14 atoms): 539 to 761 s each on 16 vCPUs (AMD EPYC, Intel Xeon).", "optB86b-vdW relaxation in VASP, 2 runs (7 atoms): 205 to 383 s each on 8 vCPUs (AMD EPYC).", "optB86b-vdW relaxation in VASP, 8 runs (14 atoms): 269 to 1,389 s each on 16 vCPUs (AMD EPYC, Intel Xeon).", "optB86b-vdW single point and bands in VASP, 2 runs (14 atoms): 138 to 155 s each on 32 vCPUs (AMD EPYC, Intel Xeon).", "optB86b-vdW single points in VASP, 2 runs (14 atoms): 539 to 622 s each on 16 vCPUs (AMD EPYC, Intel Xeon).", "LDA relaxation in VASP, 2 runs (7 atoms): 58 to 186 s each on 8 vCPUs (Intel Xeon).", "LDA relaxation in VASP, 8 runs (14 atoms): 385 to 992 s each on 16 vCPUs (AMD EPYC, Intel Xeon).", "LDA single point and bands in VASP, 2 runs (14 atoms): 155 to 157 s each on 32 vCPUs (AMD EPYC).", "LDA single points in VASP, 2 runs (14 atoms): 410 to 672 s each on 16 vCPUs (AMD EPYC, Intel Xeon).", "HSE06-D3(BJ) single point in VASP, 4 runs (14 atoms): 892 to 1,545 s each on 32 vCPUs (AMD EPYC).", "r²SCAN+rVV10 single points with spin in VASP, 2 runs (14 atoms): 1,165 to 1,171 s each on 16 vCPUs (AMD EPYC, Intel Xeon).", "r²SCAN+rVV10 single points of the layers, together and alone, in VASP, 2 runs (14 atoms): 568 to 679 s each on 16 vCPUs (AMD EPYC, Intel Xeon)."]}